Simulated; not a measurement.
{"formula": "Ta2RuPtSn2", "space_group": "I-42d", "property": "electric field gradients and quadrupole couplings", "method": {"name": "r²SCAN", "program": "dft", "known_error": "In our tests on 74 crystals, 83 quadrupole couplings of various elements lay typically 10% from the measured ones, and within 25% four times in five, though small ones can be far off."}, "notes": ["The gradients are for atoms at rest. Vzz is the tensor's principal value of largest size. A coupling is the size of eQVzz/h, for the isotope's tabulated quadrupole moment Q (Stone, IAEA, INDC(NDS)-0833, 2021).", "Spin–orbit coupling is left out, which can move the gradients at and beside Ta, Pt and Sn. In our tests it moved some heavy elements' by next to nothing, and Bi's in Bi₂Se₃ by over half.", "The remaining notes are on the crystal's structure and ground state.", "In an intermetallic compound, boride, carbide or silicide of a transition metal, the gap in r²SCAN can be too wide as well as too narrow."], "caution": "Some of these results are doubtful; see the notes after them.", "structure": {"cell": {"a": 6.205, "c": 12.374}, "sites": [["Ta", "8d", 0.2424, 0.25, 0.125], ["Ru", "4a", 0, 0, 0], ["Pt", "4b", 0, 0, 0.5], ["Sn", "8d", 0.7547, 0.25, 0.125]], "relaxed_in": "r²SCAN", "starting_structure": "a calculated one from the Open Quantum Materials Database"}, "values": {"sites": {"Ta": {"Vzz_1e21_V_per_m2": -5.0, "asymmetry": 0.85, "isotope": "181Ta", "quadrupole_coupling_size_MHz": 383, "highest_NQR_line_MHz": 75.7}, "Ru": {"Vzz_1e21_V_per_m2": 1.04, "asymmetry": 0.0, "Vzz_axis": "along c", "isotope": "101Ru", "quadrupole_coupling_size_MHz": 11.6, "highest_NQR_line_MHz": 3.48}, "Pt": {"Vzz_1e21_V_per_m2": null}, "Sn": {"Vzz_1e21_V_per_m2": -6.21, "asymmetry": 0.8}}}, "ground_state": {"method": "r²SCAN", "program": "dft", "energy_above_hull_meV_per_atom": 0, "magnetic_order": "none"}, "notes_on_the_results": {"notes": ["In 10²¹ V/m², Vzz comes out as −1.98 (asymmetry 0.00) at Pt. That isn't given as a value, since it's what is left of large parts that cancel, on which our codes have disagreed.", "By Löwdin's projections, Ru's d orbitals hold 7.47 electrons, and dxy + dx²−y² − (dxz + dyz)/2 − dz² is +0.03, with z along the axis of Vzz. These counts move charge from anions to cations, so they compare only between sites with like neighbours, and to about 0.03 electron. A positive imbalance makes Vzz more positive, but uneven p orbitals, which aren't counted, often outweigh it.", "Where the asymmetry is near 1, Vzz's sign and axis say little."]}, "run_times": {"this_property": ["r²SCAN single point with electric field gradients (12 atoms, 144 k-points): 17 s on 4 vCPUs (AMD EPYC).", "r²SCAN single point (12 atoms, 144 k-points): 24 s on 4 vCPUs (AMD EPYC).", "Together these used 2.7 vCPU-minutes."]}}